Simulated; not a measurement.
{"step": "Rh(CH2CHCH2)3* + H* → Rh(CH2CHCH2)2* + CH3CHCH2*", "covered_by": "H*, 20 in the cell, or 12.7 a nm²", "face": "Rh(111)", "about": "Part of a network of reactions for the thermal atomic layer deposition of Rh on itself. The slab was cut from the crystal at rev-vdW-DF2's lattice (a = 3.811 Å), and is 6.6 Å thick, with its lowest 50% of atoms held. In rev-vdW-DF2's tests of this slab with Cl, CO and an adatom, a finer k-mesh than the energies' moved an energy of adsorption by up to 0.01 eV (0.6%), a wider cell (where the site was the same) by 0.04 eV (2.1%), and more held layers by 0.06 eV (3.0%), where the percentages are of those energies' mean size. The clean slab has no moment in rev-vdW-DF2, but r²SCAN+rVV10 has a magnetic state that is 3 meV an atom lower, which isn't used.", "method": "Plane-wave PAW DFT in our DFT code. rev-vdW-DF2 made the structures and vibrations, from starts that learned potentials proposed, and r²SCAN+rVV10, optB88-vdW and RPBE are single points on those structures. optB88-vdW is close kin to rev-vdW-DF2, so their agreement shows little. RPBE has no dispersion, so it binds large fragments too weakly, to the slab and to each other. A star marks what is adsorbed. Energies are electronic, with no zero-point energy unless they say so. PET-MAD ran with D3 dispersion. The slab is Rh100, with its lowest 50 atoms held, in a cell of 1.57 nm² by 27.5 Å, with a dipole correction. Its k-mesh is 2×2 shifted for structures and 3×3 for energies, which are extrapolated from a Gaussian smearing of 0.2 eV. Each energy had a search for lower electronic states. rev-vdW-DF2's also tested for a magnet, and the other methods have spin only where it found one. In a bond or a structure the slab's atoms are marked (s) and the layer's (l), and z is from the slab's highest atom under the layer alone. Atoms count as bonded within 1.22 times the sum of their covalent radii plus 0.1 Å, and hollows of different stacking aren't told apart. Wavenumbers are with the slab held still, so by the reduced mass the stretch of a bond to one of its atoms is too low, by up to about half where that atom is much the lighter. The layer is held still too, so the stretch of a heavy atom's bond to one of its light atoms can be several times too low. The layer's copies are spectators, and whatever the equation names is added to them. Every structure has that same count, which stay whole on the slab but are arranged anew, and its energy is taken against the layer alone, as its own search arranged it, which needn't be the lowest way. What is added can squeeze the spectators into the rest of a small cell, which can cost more than on a wide face at this coverage. Only a metal atom that is added, bare or in a complex, may bond to spectators, and not if one of its ligands is their like. Any other bond to one counts as another species, and so as another step. Whether such a layer would form, or last at a process's temperature, isn't tested here. Each reactant and product is at its lowest found, in a cell of its own with the whole layer. But Rh(CH2CHCH2)3* was sought by landing the free molecule, so a lower form may lie behind a barrier. A path may pass through such a form, and the values still count from the given one.", "the_layer_alone_in_rev-vdW-DF2": {"copies_by_their_bonds": {"H to 3 Rh": 20}}, "search": "The learned potential PET-MAD began 64 scans, tried tops in 32 further arrangements of the spectators, and refined the lowest. DFT tried 3 of its lowest paths, and a lower one may exist. Moves between sites, of the spectators too, are taken to be faster than the step.", "known_errors": ["Against 15 barriers of small molecules on Ru, Rh, Ir and NiAl, derived from measurements (three are those of functionals that match molecular beams, one of them RPBE), the mean absolute error was 0.41 eV (46% of the mean size) in rev-vdW-DF2, 0.50 (55%) in r²SCAN+rVV10, 0.35 (39%) in optB88-vdW and 0.16 (18%) in RPBE. On average rev-vdW-DF2 put the 7 from the gas 0.56 eV (77%) too low, the 5 splittings on the surface 0.29 eV (31%) too low and the 3 recombinations 0.28 eV (22%) too high. In rev-vdW-DF2, 29 differences between them of over 0.2 eV (0.87 on average) were 58% off, and 86% had the right sign. So rev-vdW-DF2 missed our pass mark (0.2 eV and 25%, with differences under 50% off and 85% right in sign). RPBE met it. Trends between faces are barely tested. No measured case had a halogen, a precursor or a large ligand, or was on Mo or a silicide.", "In all 26 whole reactions that were checked against tabulated enthalpies (of metal halides, carbonyls and RuO₄), all four methods put the way from the gaseous precursor to the film too far uphill, by a mean 1.6 to 1.9 eV a molecule (47% to 57% of the mean size). Their spread doesn't show this error, and how it's shared among the steps is unknown.", "That check is of clean faces. Among spectators only two values were checked, water's binding among O on Ru and CO's barrier to burning among O on Rh (with 0.44 of a layer, against the measured 0.5), and the mean absolute error was 0.18 eV (20% of the mean size) in rev-vdW-DF2, 0.33 (37%) in r²SCAN+rVV10, 0.18 (21%) in optB88-vdW and 0.27 (30%) in RPBE. These are too few for a pass.", "A lower arrangement may exist. A fragment that is no step's reactant has seldom had such a start.", "Of 161 random states and tops on covered faces, a search twice as long from another seed found one lower by over 0.1 eV for 29 (18%), by 1.12 eV at most, and only a higher one for 25. It found one for 1 of the 2 that had none.", "In 14 random cases with no spin in the narrower cells, VASP's r²SCAN+rVV10 gave the saddles' heights over their two ends within 0.008 eV of this program's on average (1.0% of their mean size), and 0.04 eV at worst."], "outcome": "On the lowest proposed path DFT couldn't converge this step's saddle, so the barrier is only an estimate, which may be too high or too low. The top is no stationary point: DFT relaxed it with its reacting coordinates held where PET-MAD's path was highest, and with springs on any other bond within the adsorbate that was about to part. Its distances from the slab were held too, as a first relaxation slid away from that point or was otherwise unsound. ", "in_rev-vdW-DF2": {"apart": {"Rh(CH2CHCH2)3*": "C to 1 Rh (×3)", "H*": "H to 3 Rh"}, "at_the_top": {"bonds_to_the_slab_Å": {"C2–Rh(s)": [2.14], "C5–Rh(s)": [2.35], "C7–Rh(s)": [2.18], "H26–Rh(s)": [1.77, 1.81, 1.84]}, "own_bonds_Å": {"C2–C5": 1.46, "Rh1–C7": 2.36, "C5–C7": 1.43, "Rh1–C10": 2.19, "Rh1–C13": 2.12, "C10–C13": 1.41, "Rh1–C15": 2.14, "C13–C15": 1.43, "Rh1–C18": 2.19, "Rh1–C21": 2.12, "C18–C21": 1.41, "Rh1–C23": 2.16, "C21–C23": 1.43}, "bader_charge_e": 0.17, "bader_charges_e": {"Rh1": 0.51, "C2": -0.08, "C5": -0.11, "C7": -0.22, "C10": -0.14, "C13": -0.05, "C15": -0.09, "C18": -0.09, "C21": -0.06, "C23": -0.08}, "work_function_eV": {"the_layer_alone": 5.44, "with_it": 3.75}, "wavenumbers_cm-1": "14i 27 39 57 69 97 102 106 140 165 191 220 301 326 341 353 361 386 391 401 425 481 524 560 704 722 728 739 751 757 790 820 878 899 905 906 912 917 927 930 949 952 961 973 977 1004 1006 1145 1170 1174 1181 1215 1215 1276 1319 1370 1381 1406 1426 1449 1455 1472 1479 2830 2973 2997 3012 3021 3025 3036 3048 3055 3063 3079 3094 3101 3113 3124", "to_the_nearest_spectators_Å": ["H6–H(l) 2.18", "H11–H(l) 2.23", "H8–H(l) 2.37"], "structure_Å": "Rh1 0.00 0.00 4.35; C2 1.59 -2.53 2.19; H3 0.96 -3.29 2.67; H4 2.63 -2.60 2.51; C5 1.05 -1.18 2.20; H6 1.76 -0.35 2.31; C7 -0.36 -0.90 2.20; H8 -0.77 0.12 2.33; H9 -1.06 -1.73 2.29; C10 0.93 1.85 3.64; H11 0.54 2.31 2.73; H12 1.99 1.57 3.61; C13 0.29 2.03 4.88; H14 -0.63 2.62 4.94; C15 0.71 1.20 5.97; H16 0.15 1.22 6.90; H17 1.77 0.95 6.07; C18 0.06 -1.85 5.53; H19 0.33 -1.53 6.53; H20 0.66 -2.66 5.10; C21 -1.23 -1.60 5.01; H22 -1.64 -2.22 4.21; C23 -1.86 -0.37 5.38; H24 -2.76 -0.06 4.83; H25 -1.76 0.02 6.39; H26 0.09 -3.80 0.88; Rh(s) 1.53 -2.97 0.10; Rh(s) 0.15 -0.67 0.09; Rh(s) -1.21 -2.98 -0.08; Rh(s) 0.16 -5.33 -0.03; H(l) 2.84 0.93 0.92; H(l) 1.50 3.23 0.94; H(l) -2.53 0.90 0.94"}}, "notes": ["Rh(CH2CHCH2)3* is bound differently on the clean face (Rh to 3 Rh; C to 1 Rh (×3); C to 2 Rh; H to 1 Rh), so the two faces' values are of unlike states.", "Some of the clean face's values are from a cell of another width.", "The clean face's top is no saddle.", "The two faces' tops are bound in unlike ways, so their difference includes a change of path."], "doubts": ["Some of these results are doubtful; see the notes after them."], "notes_on_the_results": {"doubts": ["On PET-MAD 8 of 64 starts of Rh(CH2CHCH2)3* on the clean face broke up, so it may split as it lands. Its state is only the lowest that stayed whole."]}, "run_times": ["a search for a fragment's layers with the learned potential PET-MAD (137 atoms): 1,607 s on 16 vCPUs (AMD EPYC).", "anneals by molecular dynamics, and relaxations with a learned potential, and not DFT (120 atoms): 125 s on one shared H100.", "relaxations with a learned potential, and not DFT (120 atoms): 1 s on one shared H100.", "rev-vdW-DF2 relaxation of a slab in our DFT code, 4 runs (120 atoms): 61 to 103 s each on 16 vCPUs (AMD EPYC).", "rev-vdW-DF2 single point on a slab in our DFT code, with a search for lower electronic states, 4 runs (120 to 146 atoms): 51 to 1,438 s each on 16 vCPUs (AMD EPYC).", "a search for a fragment's poses with the learned potential PET-MAD (125 atoms): 641 s on 16 vCPUs (AMD EPYC).", "a search for a step's saddles with the learned potential PET-MAD, 2 runs (126 to 146 atoms): 5,773 to 9,871 s each on 16 vCPUs (AMD EPYC).", "a search for a fragment's poses among spectators with the learned potential PET-MAD (145 atoms): 294 s on 16 vCPUs (AMD EPYC).", "rev-vdW-DF2 search for a saddle and its ends in our DFT code, with the learned potential PET-MAD choosing the steps (146 atoms): 10,563 s on 16 vCPUs (AMD EPYC).", "r²SCAN+rVV10 single point on a slab in our DFT code, with a search for lower electronic states, 2 runs (120 to 146 atoms): 568 to 892 s each on 16 vCPUs (AMD EPYC, Intel Xeon).", "optB88-vdW single point on a slab in our DFT code, with a search for lower electronic states, 2 runs (120 to 146 atoms): 106 to 205 s each on 16 vCPUs (AMD EPYC).", "RPBE single point on a slab in our DFT code, with a search for lower electronic states, 2 runs (120 to 146 atoms): 122 to 152 s each on 16 vCPUs (AMD EPYC).", "rev-vdW-DF2 relaxation of a held top in our DFT code, with the learned potential PET-MAD choosing the steps (146 atoms): 246 s on 16 vCPUs (AMD EPYC).", "rev-vdW-DF2 force constants of an adsorbate by finite differences in our DFT code, 5 runs (146 atoms): 1,645 to 2,115 s each on 16 vCPUs (AMD EPYC)."]}